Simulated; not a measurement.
{"subject": "A step of wet etching: the Si–Si bond of SiH(OH)₂–SiH₃, attacked in water by OH⁻ with N(CH₃)₄⁺, with 3 further water molecules", "context": "The cluster is a free molecule that stands for one site of silicon, with no lattice to hold it. The etchant is met in concentrated TMAH. Clusters and etchants are crossed systematically, so this needn't be a workable etch, and one step's rate isn't a film's etch rate.", "cluster_smiles": "O[SiH:1](O)[SiH3:2]", "etchant_smiles": "[OH-:3].C[N+](C)(C)C", "numbered_atoms": "1 is the centre, 2 leaves it, and 3 or an atom like it attacks. Protons on N, O, S and halogens are free to move, so the names are of the starting forms.", "total_charge": 0, "method": {"search": "A learned potential (OrbMol-v2), with a correction for the solvent that we fitted to DFT, searched at random for the complexes, intermediates and saddles, with protons passing directly or by way of the other molecules. It kept only paths on which the named etchant breaks the named bond, though a water may bind the centre too, and which leave the cluster's other bonds whole. So an attack by another of the molecules, on another bond or on a capping group may be faster. Most of that search ran on a quicker network that we taught to copy the potential, which then refined the lowest. All structures are closed shells, so no path by way of radicals, or of the solid's own electrons and holes, was searched.", "structures_and_vibrations": "B3LYP-D4 in PySCF, in a C-PCM continuum of water with SMD's radii (but at least 2 Å for metals), then converged the lowest candidates, followed each saddle downhill to both its ends by relaxations in short steps, and gave the vibrations, by differences of its forces. Its basis is def2-SVP on H to F, and def2-TZVP on heavier atoms without the main groups' f functions, with diffuse functions on N, chalcogens and halogens. Every structure, vibration and energy here is from DFT or beyond. ", "energies": "Final energies are single points by PySCF, in the def2-TZVPD basis with density fitting, in SMD's continuum of water at 25 °C, with SMD18's radii for Br and I and at least 2 Å for each metal. Elements past Kr have def2's scalar-relativistic core potentials, and there is no other relativity, no spin–orbit coupling and no counterpoise correction. The second continuum is C-PCM, with 1.2 times the van der Waals radii (1.32 Å for H, and at least 2.4 Å for metals) and no surface tensions. The values in a vacuum are on the same structures. There most ions with two or more negative charges don't bind their last electrons, which only the basis holds in. CCSD(T) is a composite estimate of its basis limit in a vacuum, with ωB97M-V's solvation energy added: Hartree–Fock in quadruple zeta, MP2's correlation extrapolated from triple and quadruple zeta (both by PySCF), and Psi4's DLPNO-CCSD(T) less its local MP2 in triple zeta, with its normal cut-offs, but for a tight one on pairs and looser ones on triples. The bases are jun-cc-pV(n+d)Z for H, B to F and Al to Cl, cc-pwCVnZ for the d block, and aug-cc-pwCVnZ less its highest diffuse shell for the heavier p block, with core potentials from Cu on. The d block's outer cores and the heavier p block's d shells are correlated, and other cores are frozen. On 14 small reactions of ours, the local approximation was 0.014 eV (0.6% of their mean size) from canonical CCSD(T) on average, and at most 0.04 eV (3%), and bound every complex a little too weakly.", "charges_and_bond_orders": "Charges, Wiberg's bond orders (both in intrinsic atomic orbitals) and frontier levels are ωB97M-V's in SMD. Atoms are numbered by their lines in that point's own structure, and angles are in degrees.", "free_energies": "A free energy adds to each method's energy the zero-point and thermal terms of a rigid rotor and harmonic oscillator, with Grimme's free-rotor entropy for soft modes, at 1 mol/L. Each state is the lowest arrangement that was found for it, with no symmetry number or entropy of conformers, so values are for one bond. Changes of conformer and of hydrogen bonds, the moves of protons away from an intermediate's centre or within the reactants' and products' complexes, and a metal's uptake of water are all taken to be fast.", "barriers_and_rates": "The barrier is the largest rise in free energy along the path, from the separate reactants, their complex, or any intermediate that is reached before that rise's top. B3LYP-D4, with estimated thermal terms, judges which minima off the path are so reached. But where such a minimum seemed deep enough to raise the barrier, and its way in lay within about 30 kJ/mol of that top, ωB97M-V at 25 °C settles it for all methods. Every method's barrier is along the path that is lowest by ωB97M-V, which needn't be its own lowest. Rates are Eyring's, with no tunnelling or recrossing. The continuum is that of pure water at 25 °C at every temperature, which is a rough stand-in for a hot or concentrated bath, and its own entropy is counted in the energy. Bringing molecules together costs a gas's entropy here, so a barrier from the separate reactants probably grows too fast with temperature, by roughly 15 kJ/mol in 100 K, and these rates give no reliable activation energy."}, "known_errors": "These calculations missed their check against measurements, in every method. On 31 measured rates of molecules in water, ωB97M-V's barriers are 13 kJ/mol (17%) off on average, which is over a hundredfold in rate. It orders 49 of 53 clearly different pairs of molecules' rates rightly, but its differences are about as far off as the measured ones are large. Against 19 etch rates of Si, Ge and their compounds, each taken as one site's barrier, it's 27 kJ/mol (30%) off, and orders only 16 of 21 clear pairs rightly, so it doesn't predict selectivities. Its 22 activation energies are 30 kJ/mol (51%) too low on average. No molecule tested an oxidation, fluoride's attack on Si, or any bond of Si or Ge but Si–O, and nothing tested HfO₂, ZrO₂, a low-k film or any III–V compound but AlN. For Si–Si and Si–H bonds, ωB97M-V's barriers are 4 kJ/mol (5%) off on average against five etch rates of silicon, in baths with no oxidant. Water's own path also runs in such a bath, so a barrier above water's doesn't mean that this etchant slows the step. In our own tests, three new searches in place of the one, with an earlier and less thorough way of following them up, moved 102 barriers by 4 kJ/mol (6%) on average, 13 of them by over 10, and by at most 26. Converging and vibrating the structures again in a triple-zeta basis on every atom moved 21 smaller cases' barriers by 1.2 kJ/mol (1.4%) on average, and by at most 4. The forces leave out the grid's response. Adding it, on a finer grid, moved 34 structures' free energies by 0.3 kJ/mol on average (0.4% of a typical barrier), and by at most 3.", "separate_reactants": {"about": "The zero of every level is the cluster alone at 1 mol/L, and the etchant together with its waters at 1 mol/L, each in the continuum. That leaves out the coming together of C₄H₁₂N⁺ and OH⁻ from a dilute bath, whose free energy is +6 kJ/mol by ωB97M-V at 1 mol/L, from three waters round each.", "cluster": {"centre": "Si2", "centre's_charge": 1.24, "centre's_neighbours": [{"atoms": "Si2–Si4", "group": "SiH₃, which leaves", "length_ang": 2.342, "bond_order": 0.96, "charge": 0.35}, {"atoms": "Si2–O1", "group": "OH", "length_ang": 1.658, "bond_order": 0.75, "charge": -0.92, "hydrogen_bonds_accepted": 0, "angle_from_the_leaving_atom": 106}, {"atoms": "Si2–O3", "group": "OH", "length_ang": 1.658, "bond_order": 0.75, "charge": -0.92, "hydrogen_bonds_accepted": 0, "angle_from_the_leaving_atom": 106}, {"atoms": "Si2–H6", "group": "H", "length_ang": 1.486, "bond_order": 0.87, "charge": -0.21, "angle_from_the_leaving_atom": 115}], "highest_filled_eV": -10.141, "lowest_empty_eV": 0.832}, "etchant_with_its_waters": {"molecules": "C₄H₁₂N⁺ + OH⁻ + 3 H₂O", "highest_filled_eV": -9.823}}, "mechanism": "associative: the centre takes a new group, and the bond breaks afterwards", "lowest_path_found": [{"point": "the reactants' complex", "molecules": "C₄H₁₂N⁺ + Si₂H₅O₂⁻ + 4 H₂O", "free_energy_at_25_C_kJ_per_mol": {"ωB97M-V": -23.7, "PBE0-D3(BJ)": -25.7, "r²SCAN-D4": -28.0, "LC-ωPBE-D3(BJ)": -20.7, "ωB97M-V in C-PCM": -32.3}, "energy_without_thermal_terms_by_ωB97M-V_kJ_per_mol": -83.3, "centre": "Si2", "centre's_charge": 1.22, "centre's_neighbours": [{"atoms": "Si2–Si4", "group": "SiH₃, which leaves", "length_ang": 2.362, "bond_order": 0.91, "charge": 0.28}, {"atoms": "Si2–O1", "group": "OH", "length_ang": 1.665, "bond_order": 0.73, "charge": -0.94, "hydrogen_bonds_accepted": 0, "angle_from_the_leaving_atom": 105}, {"atoms": "Si2–O3", "group": "O", "length_ang": 1.608, "bond_order": 0.91, "charge": -1.03, "hydrogen_bonds_accepted": 3, "angle_from_the_leaving_atom": 112}, {"atoms": "Si2–H15", "group": "H", "length_ang": 1.502, "bond_order": 0.83, "charge": -0.24, "angle_from_the_leaving_atom": 108}], "imaginary_modes_counted_as_real_per_cm": ["42i"]}, {"point": "held point 1", "what": "No clearly lower saddle was found for this part, in which Si2–O5 forms. So B3LYP-D4 held that bond at a series of lengths, and relaxed each structure from its neighbour, starting from an arrangement that the learned potential had searched for. This is that scan's highest point.", "scan's_lengths_ang": [1.76, 1.88, 2.02, 2.19, 2.36, 2.52], "scan's_B3LYP-D4_energies_above_a_minimum_with_the_bond_whole_kJ_per_mol": [7.5, 2.5, 6.8, 13.3, 16.7, 16.2], "free_energy_at_25_C_kJ_per_mol": {"ωB97M-V": 24.8, "PBE0-D3(BJ)": 28.4, "r²SCAN-D4": 20.8, "LC-ωPBE-D3(BJ)": 32.4, "ωB97M-V in C-PCM": 16.1}, "energy_without_thermal_terms_by_ωB97M-V_kJ_per_mol": -50.5, "centre": "Si2", "centre's_charge": 1.22, "centre's_neighbours": [{"atoms": "Si2–Si4", "group": "SiH₃, which leaves", "length_ang": 2.344, "bond_order": 0.91, "charge": 0.28}, {"atoms": "Si2–O1", "group": "OH", "length_ang": 1.677, "bond_order": 0.73, "charge": -0.91, "hydrogen_bonds_accepted": 0, "angle_from_the_leaving_atom": 117}, {"atoms": "Si2–O3", "group": "OH", "length_ang": 1.658, "bond_order": 0.75, "charge": -0.92, "hydrogen_bonds_accepted": 0, "angle_from_the_leaving_atom": 118}, {"atoms": "Si2–O5", "group": "OH", "length_ang": 2.357, "bond_order": 0.2, "charge": -0.9, "hydrogen_bonds_accepted": 2, "angle_from_the_leaving_atom": 77}, {"atoms": "Si2–H15", "group": "H", "length_ang": 1.507, "bond_order": 0.81, "charge": -0.26, "angle_from_the_leaving_atom": 104}]}, {"point": "intermediate 1", "what": "an adduct", "molecules": "Si₂H₇O₃⁻ + C₄H₁₂N⁺ + 3 H₂O", "free_energy_at_25_C_kJ_per_mol": {"ωB97M-V": 0.5, "PBE0-D3(BJ)": 6.0, "r²SCAN-D4": 4.8, "LC-ωPBE-D3(BJ)": 5.7, "ωB97M-V in C-PCM": -4.7}, "energy_without_thermal_terms_by_ωB97M-V_kJ_per_mol": -70.2, "centre": "Si2", "centre's_charge": 1.25, "centre's_neighbours": [{"atoms": "Si2–Si4", "group": "SiH₃, which leaves", "length_ang": 2.367, "bond_order": 0.88, "charge": 0.24}, {"atoms": "Si2–O1", "group": "OH", "length_ang": 1.82, "bond_order": 0.52, "charge": -0.91, "hydrogen_bonds_accepted": 1, "angle_from_the_leaving_atom": 88}, {"atoms": "Si2–O3", "group": "OH", "length_ang": 1.803, "bond_order": 0.53, "charge": -0.9, "hydrogen_bonds_accepted": 1, "angle_from_the_leaving_atom": 92}, {"atoms": "Si2–O5", "group": "OH", "length_ang": 1.712, "bond_order": 0.64, "charge": -0.88, "hydrogen_bonds_accepted": 1, "angle_from_the_leaving_atom": 117}, {"atoms": "Si2–H15", "group": "H", "length_ang": 1.496, "bond_order": 0.84, "charge": -0.24, "angle_from_the_leaving_atom": 125}]}, {"point": "saddle 1", "what": "Between the two ends of its descents, Si2–Si4 breaks.", "unstable_mode_per_cm": "148i", "that_mode_mostly_changes": ["Si2–Si4"], "free_energy_at_25_C_kJ_per_mol": {"ωB97M-V": 5.9, "PBE0-D3(BJ)": 11.6, "r²SCAN-D4": 11.0, "LC-ωPBE-D3(BJ)": 25.1, "ωB97M-V in C-PCM": -1.9}, "energy_without_thermal_terms_by_ωB97M-V_kJ_per_mol": -66.3, "centre": "Si2", "centre's_charge": 1.52, "centre's_neighbours": [{"atoms": "Si2–Si4", "group": "SiH₃, which leaves", "length_ang": 2.949, "bond_order": 0.4, "charge": -0.18}, {"atoms": "Si2–O1", "group": "OH", "length_ang": 1.676, "bond_order": 0.69, "charge": -0.87, "hydrogen_bonds_accepted": 1, "angle_from_the_leaving_atom": 86}, {"atoms": "Si2–O3", "group": "OH", "length_ang": 1.702, "bond_order": 0.63, "charge": -0.9, "hydrogen_bonds_accepted": 1, "angle_from_the_leaving_atom": 175}, {"atoms": "Si2–O11", "group": "OH", "length_ang": 1.669, "bond_order": 0.7, "charge": -0.88, "hydrogen_bonds_accepted": 1, "angle_from_the_leaving_atom": 86}, {"atoms": "Si2–H15", "group": "H", "length_ang": 1.477, "bond_order": 0.82, "charge": -0.21, "angle_from_the_leaving_atom": 75}]}, {"point": "intermediate 2", "what": "an intermediate with the bond broken and a new group on the centre", "molecules": "C₄H₁₂N⁺ + SiH₄O₃ + SiH₃⁻ + 3 H₂O", "free_energy_at_25_C_kJ_per_mol": {"ωB97M-V": -37.2, "PBE0-D3(BJ)": -29.4, "r²SCAN-D4": -33.7, "LC-ωPBE-D3(BJ)": -13.5, "ωB97M-V in C-PCM": -49.5}, "energy_without_thermal_terms_by_ωB97M-V_kJ_per_mol": -99.7, "centre": "Si2", "centre's_charge": 1.66, "centre's_neighbours": [{"atoms": "Si2–Si4", "group": "SiH₃, which leaves", "length_ang": 4.289, "bond_order": 0, "charge": -0.29}, {"atoms": "Si2–O1", "group": "OH", "length_ang": 1.646, "bond_order": 0.73, "charge": -0.92, "hydrogen_bonds_accepted": 1, "angle_from_the_leaving_atom": 43}, {"atoms": "Si2–O3", "group": "OH", "length_ang": 1.641, "bond_order": 0.77, "charge": -0.94, "hydrogen_bonds_accepted": 0, "angle_from_the_leaving_atom": 86}, {"atoms": "Si2–O5", "group": "OH", "length_ang": 1.642, "bond_order": 0.78, "charge": -0.94, "hydrogen_bonds_accepted": 0, "angle_from_the_leaving_atom": 150}, {"atoms": "Si2–H15", "group": "H", "length_ang": 1.473, "bond_order": 0.85, "charge": -0.22, "angle_from_the_leaving_atom": 89}], "imaginary_modes_counted_as_real_per_cm": ["8i"]}, {"point": "saddle 2", "what": "Between the two ends of its descents, H14 moves from O1 to Si4.", "unstable_mode_per_cm": "1105i", "that_mode_mostly_changes": ["O1–H14", "Si4–H14"], "free_energy_at_25_C_kJ_per_mol": {"ωB97M-V": -29.9, "PBE0-D3(BJ)": -26.3, "r²SCAN-D4": -36.9, "LC-ωPBE-D3(BJ)": -11.0, "ωB97M-V in C-PCM": -40.5}, "energy_without_thermal_terms_by_ωB97M-V_kJ_per_mol": -83.4, "centre": "Si2", "centre's_charge": 1.64, "centre's_neighbours": [{"atoms": "Si2–Si4", "group": "SiH₃, which leaves", "length_ang": 4.158, "bond_order": 0, "charge": -0.05}, {"atoms": "Si2–O1", "group": "OH", "length_ang": 1.622, "bond_order": 0.82, "charge": -0.99, "hydrogen_bonds_accepted": 1, "angle_from_the_leaving_atom": 40}, {"atoms": "Si2–O3", "group": "OH", "length_ang": 1.652, "bond_order": 0.74, "charge": -0.95, "hydrogen_bonds_accepted": 0, "angle_from_the_leaving_atom": 88}, {"atoms": "Si2–O5", "group": "OH", "length_ang": 1.655, "bond_order": 0.75, "charge": -0.94, "hydrogen_bonds_accepted": 0, "angle_from_the_leaving_atom": 150}, {"atoms": "Si2–H15", "group": "H", "length_ang": 1.478, "bond_order": 0.84, "charge": -0.23, "angle_from_the_leaving_atom": 91}], "other_changing_bonds": [{"atoms": "O1–H14", "length_ang": 1.215, "bond_order": 0.41}, {"atoms": "Si4–H14", "length_ang": 1.869, "bond_order": 0.52}]}, {"point": "the products' complex", "molecules": "C₄H₁₂N⁺ + SiH₃O₃⁻ + SiH₄ + 3 H₂O", "free_energy_at_25_C_kJ_per_mol": {"ωB97M-V": -133.2, "PBE0-D3(BJ)": -112.0, "r²SCAN-D4": -128.6, "LC-ωPBE-D3(BJ)": -116.7, "ωB97M-V in C-PCM": -139.5}, "energy_without_thermal_terms_by_ωB97M-V_kJ_per_mol": -188.1, "centre": "Si2", "centre's_charge": 1.62, "centre's_neighbours": [{"atoms": "Si2–Si4", "group": "SiH₄, which leaves", "length_ang": 4.093, "bond_order": 0, "charge": 0.57}, {"atoms": "Si2–O1", "group": "O", "length_ang": 1.589, "bond_order": 0.96, "charge": -1.08, "hydrogen_bonds_accepted": 2}, {"atoms": "Si2–O3", "group": "OH", "length_ang": 1.674, "bond_order": 0.69, "charge": -0.93, "hydrogen_bonds_accepted": 0}, {"atoms": "Si2–O12", "group": "OH", "length_ang": 1.655, "bond_order": 0.72, "charge": -0.95, "hydrogen_bonds_accepted": 0}, {"atoms": "Si2–H15", "group": "H", "length_ang": 1.49, "bond_order": 0.8, "charge": -0.27}]}], "barrier": {"at_25_C_kJ_per_mol": {"ωB97M-V": 48.5, "PBE0-D3(BJ)": 54.0, "r²SCAN-D4": 48.8, "LC-ωPBE-D3(BJ)": 53.1, "ωB97M-V in C-PCM": 48.4}, "range_over_the_methods_kJ_per_mol": 5.6, "that_range_as_percent_of_ωB97M-V's_barrier": 12, "by_ωB97M-V_it_runs": "from the reactants' complex to held point 1", "its_parts_by_ωB97M-V_kJ_per_mol": {"energy_in_a_vacuum": 51.3, "the_continuum": -18.5, "zero_point_energy": 5.3, "thermal_enthalpy": -7.4, "minus_T_times_entropy": 17.7}, "the_same_rise_by_the_structures'_B3LYP-D4_kJ_per_mol": 68.5}, "rates": [{"celsius": 25, "barrier_by_ωB97M-V_kJ_per_mol": 48.5, "log10_of_the_rate_per_second_with_1_mol_per_L_of_etchant_with_its_parts_together": {"ωB97M-V": 4.3, "PBE0-D3(BJ)": 3.3, "r²SCAN-D4": 4.3, "LC-ωPBE-D3(BJ)": 3.5, "ωB97M-V in C-PCM": 4.3}}, {"celsius": 80, "barrier_by_ωB97M-V_kJ_per_mol": 50.7, "log10_of_the_rate_per_second_with_1_mol_per_L_of_etchant_with_its_parts_together": {"ωB97M-V": 5.4, "PBE0-D3(BJ)": 4.6, "r²SCAN-D4": 5.3, "LC-ωPBE-D3(BJ)": 4.7, "ωB97M-V in C-PCM": 5.4}}], "net_reaction": {"about": "That bond's reaction with the neutral reagent, between separate molecules in the continuum with no explicit water, each at 1 mol/L but for water, which is pure. Against eight measured equilibria, ωB97M-V's net reactions are 28 kJ/mol (109%) too favourable for the four in which HF replaces a borate's OH, and 6 (47%) off on average for the rest.", "smiles": "O + O[SiH](O)[SiH3] >> O[SiH](O)O + [SiH4]", "free_energy_at_25_C_kJ_per_mol": {"ωB97M-V": -132.4, "PBE0-D3(BJ)": -112.4, "r²SCAN-D4": -127.3, "LC-ωPBE-D3(BJ)": -118.0, "CCSD(T)": -127.7, "ωB97M-V in C-PCM": -136.5}, "energy_without_thermal_terms_by_ωB97M-V_kJ_per_mol": -118.3}, "starts_in_the_search": 8873, "doubts": ["Some of these results are doubtful; see the notes after them."], "series": ["Si–SiH₃, with H or OH on the centre, in which what changes is the number of OH groups on the centre", "SiH(OH)₂–SiH₃ with each etchant"], "structures_ang": {"the separate cluster": ["O -0.580 -1.739 -0.447", "Si -0.658 -0.163 0.062", "O -0.784 -0.036 1.710", "Si 1.394 0.815 -0.506", "H -1.400 -2.255 -0.507", "H -1.851 0.473 -0.554", "H -1.647 -0.178 2.130", "H 1.439 2.221 -0.027", "H 2.509 0.057 0.121", "H 1.578 0.806 -1.981"], "the reactants' complex": ["O 1.203 -1.116 1.675", "Si 0.632 -2.272 0.622", "O 0.693 -1.833 -0.923", "Si -1.579 -2.699 1.338", "O 2.014 -3.365 -2.657", "C -1.230 1.505 1.850", "N -0.979 2.174 0.532", "C -1.874 3.368 0.398", "C -1.262 1.209 -0.580", "C 0.453 2.610 0.462", "O -1.523 -1.654 -2.368", "O 3.356 0.319 0.767", "O 2.216 0.167 -1.693", "H 2.020 -0.625 1.409", "H 1.445 -3.516 0.841", "H -0.688 -1.731 -1.820", "H -2.488 -1.545 1.093", "H -1.655 -3.012 2.796", "H -2.155 -3.870 0.617", "H 1.565 -4.223 -2.674", "H -1.018 2.224 2.650", "H -0.567 0.636 1.928", "H -2.280 1.190 1.886", "H -2.916 3.030 0.449", "H -1.656 4.061 1.219", "H -1.675 3.846 -0.568", "H -0.595 0.348 -0.476", "H -1.081 1.716 -1.535", "H -2.309 0.891 -0.508", "H 0.641 3.317 1.279", "H 1.091 1.727 0.566", "H 0.624 3.091 -0.508", "H -1.573 -2.487 -2.858", "H 1.504 -2.823 -1.988", "H 4.191 -0.173 0.783", "H 3.060 0.302 -0.180", "H 1.620 -0.601 -1.424", "H 2.776 -0.184 -2.401"], "held point 1": ["O -1.706 -2.394 2.904", "Si -0.590 -1.680 1.875", "O -0.712 -0.047 1.618", "Si 0.268 -2.997 0.136", "O -2.408 -1.817 0.381", "C 1.052 0.876 -1.499", "N 2.084 1.537 -0.636", "C 3.118 2.189 -1.502", "C 2.739 0.506 0.235", "C 1.425 2.574 0.225", "O -2.393 1.418 -0.132", "O -4.296 -0.198 1.147", "O -2.173 -0.682 -1.939", "H -2.559 -2.533 2.465", "H 0.538 -1.628 2.874", "H -1.317 0.327 0.942", "H 0.297 -2.283 -1.169", "H -0.534 -4.240 -0.058", "H 1.673 -3.448 0.390", "H -2.708 -2.730 0.262", "H 0.311 0.400 -0.851", "H 0.577 1.643 -2.123", "H 1.549 0.127 -2.125", "H 2.622 2.935 -2.134", "H 3.592 1.418 -2.120", "H 3.861 2.670 -0.855", "H 3.496 1.003 0.852", "H 1.970 0.050 0.868", "H 3.203 -0.250 -0.409", "H 0.675 2.079 0.850", "H 0.951 3.316 -0.428", "H 2.193 3.047 0.848", "H -3.175 1.038 0.327", "H -2.280 0.822 -0.908", "H -3.593 -0.890 0.895", "H -4.245 -0.123 2.111", "H -1.274 -0.841 -2.262", "H -2.232 -1.193 -1.057"], "intermediate 1": ["O 3.213 0.330 -1.192", "Si 2.132 1.388 -0.181", "O 1.148 2.541 0.797", "Si 0.963 1.945 -2.163", "O 1.543 0.059 0.722", "C -1.150 -1.407 -1.322", "N -2.067 -1.259 -0.145", "C -2.123 0.181 0.268", "C -1.550 -2.084 0.996", "C -3.441 -1.726 -0.519", "O 2.321 -1.947 -2.325", "O 0.656 0.135 3.331", "O 1.582 2.823 3.422", "H 4.071 0.156 -0.774", "H 3.333 2.110 0.345", "H 0.189 2.413 0.735", "H -0.454 2.358 -1.922", "H 0.910 0.861 -3.189", "H 1.603 3.113 -2.846", "H 1.880 -0.789 0.398", "H -1.127 -2.463 -1.615", "H -1.532 -0.789 -2.142", "H -0.150 -1.073 -1.025", "H -2.494 0.772 -0.578", "H -1.112 0.500 0.542", "H -2.799 0.271 1.126", "H -1.514 -3.133 0.678", "H -0.548 -1.727 1.256", "H -2.230 -1.965 1.847", "H -4.097 -1.609 0.351", "H -3.381 -2.780 -0.815", "H -3.800 -1.114 -1.355", "H 1.474 -1.714 -2.733", "H 2.640 -1.096 -1.915", "H 0.941 0.044 2.392", "H 0.959 1.040 3.555", "H 2.539 2.880 3.567", "H 1.474 2.755 2.430"], "saddle 1": ["O -0.200 -0.195 2.130", "Si 0.037 -1.854 2.153", "O 1.525 -1.865 2.978", "Si -2.600 -2.065 0.850", "O 3.559 -0.239 2.014", "C -1.634 0.780 -2.927", "N -0.681 1.300 -1.892", "C 0.111 2.437 -2.464", "C 0.250 0.201 -1.475", "C -1.454 1.781 -0.702", "O 0.657 -2.579 0.784", "O 3.085 -1.660 -0.366", "O 1.667 1.797 1.671", "H -1.012 0.064 1.669", "H -0.789 -2.626 3.104", "H 1.461 -1.729 3.935", "H -3.210 -1.750 -0.509", "H -3.084 -3.498 1.007", "H -3.629 -1.376 1.732", "H 2.899 -0.851 2.418", "H -2.305 1.594 -3.223", "H -2.204 -0.047 -2.488", "H -1.054 0.429 -3.789", "H -0.584 3.231 -2.762", "H 0.801 2.800 -1.694", "H 0.667 2.069 -3.335", "H 0.932 0.591 -0.712", "H -0.348 -0.620 -1.064", "H 0.810 -0.134 -2.356", "H -2.033 0.940 -0.302", "H -2.124 2.586 -1.024", "H -0.745 2.147 0.049", "H 3.035 0.584 1.885", "H -0.011 -2.660 0.086", "H 2.239 -2.030 -0.039", "H 3.378 -1.104 0.389", "H 0.974 1.123 1.865", "H 1.613 2.430 2.403"], "intermediate 2": ["O 1.084 -0.974 -2.281", "Si -0.422 -1.092 -2.936", "O -1.521 -0.204 -2.103", "Si 2.362 2.020 -1.955", "O -0.820 -2.685 -2.966", "C -0.933 0.963 2.934", "N -0.164 1.372 1.714", "C 0.877 2.381 2.092", "C 0.501 0.168 1.115", "C -1.101 1.974 0.710", "O 1.760 -2.736 -0.284", "O -2.509 -1.503 0.084", "O -0.793 -3.618 -0.382", "H 1.495 -0.038 -2.180", "H -0.441 -0.602 -4.324", "H -1.910 -0.604 -1.282", "H 1.376 3.172 -1.764", "H 3.266 2.359 -0.771", "H 3.215 2.682 -3.035", "H -0.856 -3.152 -2.095", "H -1.686 0.224 2.639", "H -0.232 0.528 3.656", "H -1.414 1.853 3.356", "H 0.375 3.254 2.526", "H 1.430 2.666 1.189", "H 1.553 1.924 2.825", "H 1.185 -0.258 1.859", "H -0.271 -0.558 0.843", "H 1.053 0.484 0.223", "H -1.860 1.229 0.452", "H -0.524 2.255 -0.178", "H -1.568 2.858 1.160", "H 2.036 -2.249 0.507", "H 1.595 -2.047 -0.973", "H -1.966 -2.324 0.026", "H -3.420 -1.793 -0.075", "H -0.907 -4.544 -0.120", "H 0.157 -3.387 -0.203"], "saddle 2": ["O 1.020 -0.878 -2.319", "Si -0.468 -1.069 -2.936", "O -1.607 -0.189 -2.123", "Si 2.274 1.925 -2.042", "O -0.886 -2.670 -2.940", "C -1.056 0.986 2.903", "N -0.162 1.345 1.756", "C 0.891 2.305 2.221", "C 0.493 0.105 1.224", "C -0.975 1.984 0.671", "O 1.844 -2.603 -0.440", "O -2.512 -1.513 0.117", "O -0.682 -3.543 -0.307", "H 1.502 0.232 -2.215", "H -0.555 -0.622 -4.342", "H -1.965 -0.588 -1.292", "H 1.322 3.103 -2.076", "H 3.040 2.237 -0.772", "H 3.284 2.363 -3.084", "H -0.858 -3.124 -2.066", "H -1.816 0.282 2.545", "H -0.446 0.523 3.688", "H -1.529 1.902 3.276", "H 0.396 3.204 2.607", "H 1.533 2.556 1.369", "H 1.477 1.822 3.012", "H 1.079 -0.352 2.030", "H -0.287 -0.582 0.880", "H 1.144 0.386 0.389", "H -1.744 1.274 0.349", "H -0.310 2.229 -0.165", "H -1.436 2.894 1.073", "H 2.189 -2.103 0.315", "H 1.594 -1.917 -1.122", "H -1.915 -2.297 0.068", "H -3.400 -1.866 -0.042", "H -0.744 -4.461 -0.003", "H 0.270 -3.276 -0.210"], "the products' complex": ["O -1.040 -0.414 -1.521", "Si -1.917 -1.198 -0.452", "O -2.919 -0.219 0.465", "Si -0.376 -3.563 -3.415", "O 1.564 -2.571 0.159", "C 1.458 2.895 2.584", "N 0.700 1.793 1.910", "C 1.563 0.570 1.820", "C -0.531 1.472 2.703", "C 0.304 2.225 0.530", "O 1.546 -0.537 -1.634", "O -1.054 -1.963 0.735", "O -1.688 2.013 -2.321", "H -0.359 -3.830 -1.959", "H -2.805 -2.205 -1.097", "H -3.548 0.328 -0.028", "H -1.702 -3.038 -3.818", "H -0.111 -4.828 -4.147", "H 0.678 -2.578 -3.757", "H -0.121 -2.219 0.532", "H 0.813 3.781 2.634", "H 1.732 2.564 3.592", "H 2.357 3.110 1.994", "H 2.450 0.813 1.223", "H 1.854 0.274 2.835", "H 0.986 -0.226 1.339", "H -1.149 2.375 2.765", "H -1.076 0.673 2.190", "H -0.224 1.149 3.705", "H -0.228 1.400 0.044", "H 1.214 2.471 -0.031", "H -0.344 3.105 0.614", "H 1.760 -0.846 -2.526", "H 0.531 -0.478 -1.611", "H 1.665 -1.868 -0.537", "H 1.612 -3.410 -0.323", "H -1.461 1.079 -2.023", "H -2.129 1.900 -3.174"]}, "notes_on_the_results": {"doubts": ["The highest point of the climb is held point 1, and no saddle, so the barrier is only a rough one."]}, "run_times": ["search by a learned potential (OrbMol-v2) plus a model of solvation (38 atoms): 1,044 s on 32 vCPUs (Intel Xeon).", "convergence of saddles, with the descents to their ends, by B3LYP-D4 in C-PCM water, in PySCF, 3 runs (38 atoms): 920 to 1,229 s each on 16 vCPUs (AMD EPYC, Intel Xeon).", "relaxation of the lowest candidates by B3LYP-D4 in C-PCM water, in PySCF, 5 runs (38 atoms): 166 to 1,267 s each on 16 vCPUs (AMD EPYC, Intel Xeon).", "vibrations by B3LYP-D4 in C-PCM water, in PySCF, 8 runs (38 atoms): 1,019 to 1,901 s each on 32 vCPUs (AMD EPYC, Intel Xeon).", "def2-TZVPD single points in PySCF, in four functionals in SMD water, and in ωB97M-V also in C-PCM and a vacuum, 8 runs (38 atoms): 1,135 to 1,569 s each on 8 vCPUs (AMD EPYC, Intel Xeon).", "search by a learned potential (OrbMol-v2) plus a model of solvation, 3 runs (28 to 38 atoms): 723 to 2,044 s each on 16 vCPUs (AMD EPYC, Intel Xeon).", "relaxed scan of a bond by B3LYP-D4 in C-PCM water, in PySCF (38 atoms): 450 s on 16 vCPUs (Intel Xeon).", "search by a learned potential (OrbMol-v2) plus a model of solvation, 4 runs (3 to 10 atoms): 10 to 215 s each on 4 vCPUs (AMD EPYC).", "relaxation of the lowest candidates by B3LYP-D4 in C-PCM water, in PySCF, 4 runs (3 to 10 atoms): 15 to 112 s each on 4 vCPUs (AMD EPYC).", "vibrations by B3LYP-D4 in C-PCM water, in PySCF, 4 runs (3 to 10 atoms): 7 to 141 s each on 4 vCPUs (AMD EPYC).", "relaxation of the lowest candidates by B3LYP-D4 in C-PCM water, in PySCF (28 atoms): 419 s on 8 vCPUs (AMD EPYC).", "vibrations by B3LYP-D4 in C-PCM water, in PySCF (28 atoms): 659 s on 16 vCPUs (AMD EPYC).", "def2-TZVPD single points in PySCF, in four functionals in SMD water, and in ωB97M-V also in C-PCM and a vacuum, 5 runs (3 to 28 atoms): 18 to 758 s each on 4 vCPUs (AMD EPYC)."]}